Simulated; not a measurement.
{"formula": "Pu2(CN2)3", "space_group": "C2/m", "property": "band gap", "method": {"name": "HSE06, without phonons or spin–orbit coupling", "program": "dft", "known_error": "We have no test on such magnets, and in our tests on four magnetic dioxides of actinides HSE06 missed the measured gap by 0.3 eV on average."}, "notes": ["Whether the gap is direct is judged in the zone of the magnetic cell, which is twice as large as the crystal's primitive cell and folds its bands.", "Spin–orbit coupling, which is left out, splits the 5f bands of plutonium, and may change this gap markedly.", "HSE06 with spin–orbit coupling isn't set up here for magnets.", "The remaining notes are on the crystal's structure and ground state.", "A partly filled 5f shell has several states in r²SCAN, and a calculation can end in one that is up to 0.1 eV per atom above the lowest, with another gap and another ranking of the magnetic orders.", "r²SCAN puts the filled 5f levels of plutonium too high and the empty ones too low, so the real gap may be much wider than r²SCAN's.", "The ground state's two gaps alone don't show whether spin–orbit coupling has inverted the bands.", "r²SCAN can choose the wrong magnetic order, or give one to a crystal that really has none."], "caution": "The crystal's structure or ground state is in some doubt; see the notes after the results.", "structure": {"cell": {"a": 14.727, "b": 3.954, "c": 5.304, "beta": 96.78}, "sites": [["Pu", "4i", 0.1352, 0, 0.5759], ["C", "2a", 0, 0, 0], ["C", "4i", 0.3312, 0, 0.9059], ["N", "4i", 0.0112, 0, 0.2325], ["N", "4i", 0.3138, 0, 0.6714], ["N", "4i", 0.3449, 0, 0.1358]], "relaxed_in": "r²SCAN", "starting_structure": "a calculated one, made by putting other elements into a structure from the Materials Project or the Crystallography Open Database and relaxing it with the learned potential PET-OMat"}, "values": {"band_gap_eV": 2.52, "gap_type": "indirect", "least_direct_gap_eV": 2.76, "band_gap_with_spin_orbit_eV": null}, "ground_state": {"method": "r²SCAN", "program": "dft", "energy_above_hull_meV_per_atom": 0, "band_gap_eV": 0.38, "band_gap_with_spin_orbit_eV": 0.34, "magnetic_order": "antiferromagnetic", "kind_of_order_is_decided_in_this_method": false}, "notes_on_the_results": {"notes": ["The remaining notes are on the crystal's structure and ground state.", "The ground state's moments on plutonium are the spins alone, without the orbital moments that spin–orbit coupling brings. The real moments on plutonium, and their order, may be quite different, or they may vanish.", "The magnetic order is undecided, since the lowest states are too close to rank with confidence.", "The gap depends on the order: in r²SCAN and on the same k-points, another state, with a net moment of 10.0 μB per formula unit, has a gap that is 0.07 eV narrower."]}, "run_times": {"this_property": ["HSE06 single point with band energies, 2 runs (22 atoms, 24 k-points, bands at 3 k-points, spin-polarised): 6.2 to 15 min each on 16 vCPUs.", "PBEsol+U single point, 2 runs (22 atoms, 12 k-points, spin-polarised): 14 to 27 s each on 4 vCPUs.", "PBEsol+U search for the lowest filling of the orbitals (22 atoms, 12 k-points, spin-polarised, light settings): 72 s on 4 vCPUs (Intel Xeon).", "Together these used 5.8 vCPU-hours."]}}